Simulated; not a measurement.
{"formula": "Ti2Sb", "space_group": "Pnma", "property": "Bader charges", "method": {"name": "r²SCAN, with Bader's analysis of the density", "program": "our DFT code", "known_error": "In our tests on over 100 crystals, our DFT code's and VASP's mean charges of an element differed by 0.01 e in the median, and by about 0.3 e at most, in perchlorates, where our DFT code's match a calculation with all the electrons."}, "notes": ["Sites are numbered by element in the order of the structure's list, and are given only where an element's atoms differ by 0.05 e or more.", "A Bader charge is not an oxidation state: in a salt it's usually smaller, and in an alloy it also counts how the atoms share the space.", "Our own script averages the atoms' charges, and gives any maximum of the density on a bond between two like atoms of a non-metal or metalloid to those atoms.", "Electrons between the atoms, as in an electride, count as an atom's unless the density has a maximum there.", "The values leave out spin–orbit coupling."], "structure": {"cell": {"a": 6.974, "b": 3.709, "c": 8.707}, "sites": [["Ti", "4c", 0.0706, 0.25, 0.1877], ["Ti", "4c", 0.1246, 0.25, 0.5707], ["Sb", "4c", 0.2245, 0.25, 0.8761]], "relaxed_in": "r²SCAN", "starting_structure": "a calculated one from the Alexandria database"}, "values": {"mean_charges_e": {"Ti": 0.91, "Sb": -1.82}, "charges_of_unlike_sites_e": {"Ti1": 1.01, "Ti2": 0.81}, "mean_basin_volumes_Å3": {"Ti": 13.4, "Sb": 29.6}}, "ground_state": {"method": "r²SCAN", "program": "our DFT code", "energy_above_hull_meV_per_atom": 29, "magnetic_order": "none"}, "notes_on_the_results": {"notes": ["The remaining notes are on the crystal's structure and ground state.", "The crystal lies 29 meV per atom above another structure of this formula, one from our own calculations in space group Cmce."]}, "run_times": {"this_property": ["Our DFT code, r²SCAN single point with Bader charges (12 atoms, 360 k-points): 76 s on 4 vCPUs (Intel Xeon)."]}}